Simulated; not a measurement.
{"formula": "Na2CeAcTe4", "space_group": "P2/m", "property": "orbital make-up of the electronic states", "method": {"name": "r²SCAN+rVV10, with Löwdin's projections of the states", "program": "our DFT code", "known_error": "In our tests on 61 crystals, our DFT code and VASP agreed within 0.05 eV on a centre and 1 point on a share nine times in ten, but another choice of orbitals often changes a share by 10 to 60% of itself, and typically moves a centre by 0.1 eV, or by 0.3 for an early metal's d and 0.7 for a metal's p."}, "notes": ["Our DFT code projects the states on free atoms' orbitals, made orthogonal by Löwdin's method, and our own script averages over energy, so counts and shares are approximate.", "A shell's centre is the mean energy of the middle 80% of its filled states, over all its element's atoms, and its marks are the means around their 10% and 90% points. Its count includes its share of the bonds, so a formally empty shell has one too.", "Energies are from the valence-band top, and states are counted down to −12 eV, or −17 for Ce 5d, Ac 6d, Te 5s and Te 5p. A shell may have gaps between its marks, so its centre is a mean and needn't be a level. Weight in a distant band can pull a mark far out, and the centre too.", "The shares of the highest filled and the lowest empty state are means over any states that are degenerate with them. Those within 0.3 eV can differ, since a flatter band nearby can outweigh that state.", "The rest of the states lies in shells that aren't named, such as most elements' outer s, or in no orbital, as between the atoms. Most metals' empty p shells aren't projected on, so their neighbours' counts and shares take in part of that weight.", "The d shells of Ce and Ac are wide enough to take in part of the neighbours' states, so their weight in the filled states can be too high.", "The f shell of Ac is empty in the free atom, so its count is mixed in from other states, and its weight in the filled states depends much on the projection.", "These states are calculated without spin–orbit coupling, which would split Ce 4f and Te 5p.", "The remaining notes are on the crystal's structure and ground state.", "r²SCAN leaves the 4f electron of trivalent Ce at the Fermi level, which can make an insulator a metal. A partly filled 4f shell has several states in r²SCAN, and a calculation can end in one that is up to 0.1 eV per atom above the lowest.", "r²SCAN+rVV10 can choose the wrong magnetic order, or give one to a crystal that really has none."], "caution": "The crystal's structure or ground state is in some doubt; see the notes after the results.", "structure": {"cell": {"a": 7.892, "b": 4.663, "c": 8.082, "beta": 110.01}, "sites": [["Na", "1a", 0, 0, 0], ["Na", "1f", 0, 0.5, 0.5], ["Ce", "1e", 0.5, 0.5, 0], ["Ac", "1g", 0.5, 0, 0.5], ["Te", "2m", 0.2545, 0, 0.7597], ["Te", "2n", 0.249, 0.5, 0.2406]], "relaxed_in": "r²SCAN+rVV10", "starting_structure": "a calculated one from the Alexandria database"}, "values": {"filled_shells": {"Ce 5d": {"electrons_per_atom": 1.7, "centre_eV": null, "lower_mark_eV": null, "upper_mark_eV": -1.5}, "Ce 4f": {"electrons_per_atom": 1.2, "centre_eV": -0.15, "lower_mark_eV": -1.4, "upper_mark_eV": 0.0}, "Ac 6d": {"electrons_per_atom": 1.9, "centre_eV": null, "lower_mark_eV": null, "upper_mark_eV": -1.5}, "Ac 5f": {"electrons_per_atom": 0.4, "centre_eV": -2.66, "lower_mark_eV": -10.3, "upper_mark_eV": -1.0}, "Te 5s": {"electrons_per_atom": 1.7, "centre_eV": -10.39, "lower_mark_eV": -10.7, "upper_mark_eV": -10.0}, "Te 5p": {"electrons_per_atom": 4.7, "centre_eV": -1.99, "lower_mark_eV": -3.0, "upper_mark_eV": -1.1}}, "shares_within_0.3_eV_of_the_valence_band_top_percent": {"Ce 4f": 99}, "shares_within_0.3_eV_of_the_conduction_band_bottom_percent": {"Ce 4f": 90, "Ac 6d": 3, "Te 5p": 3, "Ce 5d": 2, "the rest": 1}, "shares_of_the_highest_filled_state_percent": {"Ce 4f": 100}, "shares_of_the_lowest_empty_state_percent": {"Ce 4f": 92, "Ce 5d": 4, "Ac 6d": 1, "Te 5p": 1, "the rest": 1}}, "ground_state": {"method": "r²SCAN+rVV10", "program": "our DFT code", "energy_above_hull_meV_per_atom": 4, "magnetic_order": "antiferromagnetic"}, "notes_on_the_results": {"notes": ["Part of Ce 5d lies far down, among the s bands, which pull its lower mark down to −8.9 eV, and can pull its centre too, which comes out at −2.75 eV, so neither is given as a value.", "Part of Ac 6d lies far down, among the s bands, which pull its lower mark down to −10.4 eV, and can pull its centre too, which comes out at −3.18 eV, so neither is given as a value.", "The remaining notes are on the crystal's structure and ground state.", "Beside the open 4f shell of trivalent Ce, the gap in r²SCAN+rVV10 usually opens at the 4f levels, and one of this size was typically a third of HSE06's in our tests."]}, "run_times": {"this_property": ["Our DFT code, r²SCAN+rVV10 single point with density of states (16 atoms, 48 k-points, 384-point k-mesh for the density of states, spin-polarised): 6.8 min on 16 vCPUs (Intel Xeon)."]}}